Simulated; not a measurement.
{"material": "amorphous SiO₂/largely crystalline HfO₂ with an oxide layer of 75% B and 25% Ga", "family": "dipole layers between amorphous silica and largely crystalline hafnia", "design": {"dopant": "B", "codopant": "Ga", "share": 25}, "added_cations_1e14_per_cm2": {"B": 5.44, "Ga": 1.81}, "method": "Learned potentials made this structure. NEP89 quenched the two films, and PET-MAD relaxed them, and then, with every mass set to 25 u, melted the middle of the stack at 5000 K, held it at 3200 K for 4.5 ps, cooled it to 1400 K in 9 ps and then to 100 K, and relaxed it. r²SCAN at 500 eV (PAW, Γ point, dipole correction) then relaxed it for up to 12 steps, towards 0.12 eV/Å. Atoms tagged 0 stayed where the potentials put them, and those tagged 2 moved as one body. The undoped stacks' and crystalline oxides' values were calculated beforehand in the DFT code, with the same PAW files. A threshold shift is the vacuum step of a blank, which is the same stack with a layer of HfO₂, less this stack's.", "check_against_measurements": "This method missed its check: for six elements, differences between mean shifts were 0.32 V off, where 0.25 was allowed and predicting no change gives 0.44. That supports a large change's direction, and not its size. The other quantities are unchecked. No measured shift was compared for B. No measured shift was compared for Ga.", "limits": "There is no silicon channel, gate metal or fixed charge, and the layer was put at the interface by hand. The potentials have no explicit long-range electrostatics. PET-MAD's energies favour large dipoles more than r²SCAN's do, so it probably exaggerates differences between layers. The slab's free faces can set its gap. The melt's height is fixed by an assumed volume for each oxide, which the added thickness mostly repeats.", "note": "This is one small glass. Its step scatters from glass to glass by 0.6 to 1.2 V, depending on the layer, so only the mean of many is a prediction. A state's shares are as the DFT code divides it among the atoms, and another division would give other shares.", "zero_of_the_shifts": "The blank only adds HfO₂ to HfO₂, which should shift nothing, yet its vacuum step lies 0.26 ± 0.05 V from that of the stack with no layer, for an unknown cause. So the zero of these shifts is unsure by about that much, and those from the blank were mostly more negative than the measured ones.", "threshold_shift_of_all_cells_V": {"mean": 0.026, "standard_error": 0.08, "cells": 128, "mean_from_the_stack_with_no_layer": 0.29}, "r2SCAN": {"vacuum_step_hafnia_less_silica_eV": -2.017, "slab_gap_eV": 4.267, "highest_filled_state_shares": {"Si": 0.04, "O": 0.95, "Hf": 0.0, "B": 0.0, "Ga": 0.0}, "lowest_empty_state_shares": {"Si": 0.0, "O": 0.4, "Hf": 0.6, "B": 0.0, "Ga": 0.0}, "threshold_shift_V": 0.238, "largest_force_left_eV_per_angstrom": 0.106, "dopants": {"B": {"effective_coordination_number": 2.96, "oxygen_bond_angstrom": 1.371, "share_of_its_oxygens_on_Si": 0.25, "share_of_its_oxygens_on_Hf": 0.44}, "Ga": {"effective_coordination_number": 3.39, "oxygen_bond_angstrom": 1.822, "share_of_its_oxygens_on_Si": 0.5, "share_of_its_oxygens_on_Hf": 0.0}}, "Si_O_Si_bridges": 42, "oxygens_on_one_Si": 12, "O_O_bonds": 0}, "structure_from_the_learned_potentials": {"cell_angstrom": [10.5, 10.5, 29.0], "elements": "Si O O Si O O O O O O O O O O Si O O O O Si O Si O Si O O O Si O O Si O Si Si O O O O O Si O O Si Si Si Si Si O O O O O O Si Si O O O Si Si Si Si O O O O O O Si Si O O O O O Hf O O Hf Hf O O O Hf Hf O Hf O Hf O O Hf O O O O O O O O O O Hf Hf O Hf O Hf Hf Hf O O Hf O O O O O O O O Hf O O O O O O Hf O O Hf O Hf Hf O Hf O Hf Hf Hf O O O O O B B B B O Ga O O O Ga O B O O O O B O", "tags": "01100000110010110111111101010010011001101110101111100110110000110000011012222112121222122211122222122121112111112111221112112121122211112221212211111111111111111111", "positions_angstrom": [[5.218, 5.362, 8.229], [0.78, 6.178, 11.882], [7.9, 3.696, 9.304], [4.324, 3.213, 6.34], [1.137, 1.319, 6.156], [6.629, 0.207, 6.359], [0.399, 10.289, 8.31], [4.559, 6.758, 7.67], [1.886, 5.369, 9.537], [3.632, 9.484, 13.285], [2.836, 3.386, 5.699], [2.194, 7.564, 6.886], [0.994, 7.982, 9.921], [7.838, 1.337, 8.476], [1.668, 3.742, 9.419], [9.02, 5.659, 10.439], [4.456, 1.588, 6.469], [9.419, 9.415, 10.348], [6.137, 9.702, 14.038], [8.63, 1.98, 12.351], [5.511, 6.683, 12.284], [4.46, 9.762, 9.678], [3.936, 0.491, 10.623], [4.174, 2.124, 10.68], [0.028, 6.51, 5.738], [0.618, 9.279, 12.433], [10.154, 7.907, 7.891], [6.228, 5.902, 13.52], [5.563, 3.87, 5.464], [4.366, 4.037, 7.763], [4.18, 3.703, 13.36], [4.326, 9.26, 6.518], [7.028, 4.199, 6.166], [9.264, 4.569, 9.265], [7.831, 5.976, 13.275], [3.38, 8.829, 8.882], [7.637, 2.713, 6.374], [5.278, 8.552, 10.443], [4.374, 2.547, 12.235], [1.472, 2.885, 6.435], [3.197, 7.027, 11.044], [8.496, 9.434, 12.864], [7.642, 10.259, 13.986], [0.607, 7.782, 6.568], [1.67, 6.655, 10.592], [0.201, 0.11, 6.689], [9.742, 9.885, 11.898], [5.274, 5.776, 9.822], [3.117, 4.872, 13.011], [9.188, 3.473, 12.569], [3.462, 2.975, 14.675], [1.792, 2.91, 8.026], [9.182, 0.542, 6.378], [4.812, 7.006, 10.867], [7.173, 2.297, 9.645], [9.522, 5.233, 7.788], [5.537, 2.488, 9.804], [2.816, 2.953, 10.277], [10.381, 8.952, 9.124], [7.81, 1.194, 6.874], [5.103, 0.162, 6.911], [3.623, 8.076, 7.457], [0.048, 3.633, 9.74], [7.609, 1.813, 11.109], [5.194, 0.178, 8.518], [0.514, 9.245, 5.854], [6.644, 5.122, 7.461], [0.252, 3.848, 5.962], [9.777, 5.136, 6.2], [4.602, 9.799, 14.547], [2.481, 1.615, 17.684], [8.309, 4.967, 5.478], [10.462, 0.216, 15.417], [5.511, 8.357, 21.711], [5.512, 5.638, 21.526], [2.014, 6.892, 23.108], [2.014, 5.638, 21.526], [7.834, 1.346, 13.636], [9.12, 5.761, 19.406], [5.509, 1.637, 23.1], [8.783, 7.76, 18.726], [3.759, 0.344, 23.464], [3.648, 5.906, 15.762], [7.26, 9.474, 21.997], [0.262, 4.229, 22.014], [2.009, 3.112, 21.718], [2.038, 5.584, 19.434], [7.258, 2.784, 23.534], [9.008, 1.637, 23.102], [9.011, 3.115, 21.721], [8.824, 2.062, 17.802], [2.12, 0.465, 19.301], [7.29, 1.669, 19.749], [7.26, 8.038, 23.53], [2.005, 0.388, 21.513], [9.015, 5.643, 21.533], [9.008, 0.39, 21.514], [2.013, 8.359, 21.71], [5.207, 6.903, 17.244], [0.259, 2.783, 23.536], [5.509, 0.386, 21.512], [5.539, 4.393, 17.898], [3.761, 4.227, 22.007], [4.044, 8.589, 17.758], [0.35, 1.744, 19.308], [5.321, 5.882, 19.19], [3.763, 8.04, 23.529], [0.166, 3.161, 17.846], [5.494, 0.558, 19.396], [9.462, 5.393, 12.314], [0.196, 4.466, 19.886], [3.769, 9.712, 19.813], [5.512, 6.89, 23.109], [3.527, 6.936, 19.107], [3.804, 4.449, 19.855], [2.018, 0.996, 14.764], [7.258, 0.342, 23.469], [3.764, 5.595, 23.481], [5.567, 9.73, 17.978], [9.458, 10.106, 17.502], [0.508, 2.466, 16.018], [3.762, 9.475, 21.993], [7.328, 4.578, 19.842], [5.566, 1.972, 17.891], [7.262, 5.595, 23.487], [4.12, 8.91, 15.796], [9.012, 8.361, 21.719], [0.205, 9.733, 19.807], [9.088, 0.662, 19.326], [5.512, 3.111, 21.715], [0.269, 5.596, 23.49], [2.008, 1.637, 23.101], [2.002, 4.238, 17.946], [3.802, 3.018, 18.233], [7.213, 3.167, 18.353], [0.505, 6.806, 19.026], [0.263, 9.477, 21.995], [0.256, 0.342, 23.47], [9.014, 6.894, 23.115], [0.202, 8.516, 18.028], [7.261, 4.229, 22.012], [5.846, 6.556, 14.966], [3.759, 2.784, 23.53], [0.266, 8.04, 23.529], [5.652, 4.361, 13.591], [8.195, 10.037, 15.509], [0.827, 1.297, 15.447], [3.288, 1.626, 14.823], [0.671, 7.07, 15.266], [9.341, 10.34, 16.13], [9.88, 1.001, 11.998], [2.447, 5.822, 14.377], [0.647, 5.74, 14.921], [7.51, 9.543, 19.766], [6.73, 7.264, 19.551], [1.913, 9.271, 13.613], [2.044, 9.334, 17.901], [7.621, 8.237, 19.288], [9.035, 4.541, 17.846], [10.474, 7.7, 16.224], [3.8, 1.757, 19.784], [1.732, 7.718, 14.583], [4.889, 6.438, 15.948], [4.39, 0.873, 14.951]]}, "structure_after_r2SCAN": {"cell_angstrom": [10.5, 10.5, 29.0], "elements": "Si O O Si O O O O O O O O O O Si O O O O Si O Si O Si O O O Si O O Si O Si Si O O O O O Si O O Si Si Si Si Si O O O O O O Si Si O O O Si Si Si Si O O O O O O Si Si O O O O O Hf O O Hf Hf O O O Hf Hf O Hf O Hf O O Hf O O O O O O O O O O Hf Hf O Hf O Hf Hf Hf O O Hf O O O O O O O O Hf O O O O O O Hf O O Hf O Hf Hf O Hf O Hf Hf Hf O O O O O B B B B O Ga O O O Ga O B O O O O B O", "tags": "01100000110010110111111101010010011001101110101111100110110000110000011012222112121222122211122222122121112111112111221112112121122211112221212211111111111111111111", "positions_angstrom": [[5.218, 5.362, 8.229], [0.946, 6.162, 11.834], [7.957, 3.705, 9.33], [4.324, 3.213, 6.34], [1.137, 1.319, 6.156], [6.629, 0.207, 6.359], [0.399, 10.289, 8.31], [4.559, 6.758, 7.67], [1.991, 5.384, 9.475], [4.021, 9.424, 13.074], [2.836, 3.386, 5.699], [2.194, 7.564, 6.886], [1.031, 7.968, 9.875], [7.838, 1.337, 8.476], [1.73, 3.76, 9.408], [9.105, 5.718, 10.394], [4.456, 1.588, 6.469], [9.476, 9.415, 10.366], [6.5, 9.575, 13.927], [8.759, 1.981, 12.272], [5.644, 6.706, 12.198], [4.475, 9.755, 9.66], [3.94, 0.482, 10.6], [4.225, 2.106, 10.634], [0.028, 6.51, 5.738], [0.987, 9.458, 12.189], [10.154, 7.907, 7.891], [6.459, 5.889, 13.332], [5.563, 3.87, 5.464], [4.366, 4.037, 7.763], [4.447, 3.662, 13.281], [4.326, 9.26, 6.518], [7.028, 4.199, 6.166], [9.312, 4.583, 9.263], [8.046, 6.03, 13.113], [3.38, 8.829, 8.882], [7.637, 2.713, 6.374], [5.352, 8.557, 10.366], [4.506, 2.476, 12.187], [1.472, 2.885, 6.435], [3.284, 7.06, 11.009], [8.903, 9.408, 12.908], [7.956, 10.229, 13.939], [0.607, 7.782, 6.568], [1.77, 6.673, 10.524], [0.201, 0.11, 6.689], [10.006, 9.937, 11.836], [5.322, 5.76, 9.809], [3.364, 4.802, 12.942], [9.297, 3.473, 12.506], [3.882, 2.903, 14.659], [1.792, 2.91, 8.026], [9.182, 0.542, 6.378], [4.895, 7.023, 10.809], [7.218, 2.305, 9.642], [9.522, 5.233, 7.788], [5.585, 2.484, 9.77], [2.877, 2.963, 10.265], [10.381, 8.952, 9.124], [7.81, 1.194, 6.874], [5.103, 0.162, 6.911], [3.623, 8.076, 7.457], [0.116, 3.686, 9.773], [7.669, 1.804, 11.096], [5.194, 0.178, 8.518], [0.514, 9.245, 5.854], [6.644, 5.122, 7.461], [0.252, 3.848, 5.962], [9.777, 5.136, 6.2], [4.957, 9.691, 14.363], [2.914, 1.571, 17.319], [8.309, 4.967, 5.478], [10.776, 0.282, 15.075], [6.039, 8.274, 21.35], [6.04, 5.555, 21.166], [2.542, 6.809, 22.748], [2.541, 5.556, 21.166], [8.036, 1.316, 13.579], [9.627, 5.701, 19.033], [6.037, 1.554, 22.739], [9.33, 7.716, 18.394], [4.287, 0.261, 23.104], [3.926, 5.993, 15.632], [7.788, 9.392, 21.636], [0.789, 4.146, 21.654], [2.536, 3.029, 21.357], [2.566, 5.517, 19.082], [7.786, 2.701, 23.174], [9.536, 1.554, 22.742], [9.539, 3.032, 21.361], [9.372, 2.021, 17.473], [2.611, 0.418, 18.949], [7.801, 1.618, 19.383], [7.788, 7.956, 23.17], [2.532, 0.305, 21.153], [9.543, 5.56, 21.172], [9.536, 0.307, 21.153], [2.541, 8.276, 21.35], [5.653, 6.833, 17.042], [0.786, 2.7, 23.175], [6.037, 0.303, 21.152], [6.049, 4.328, 17.535], [4.289, 4.144, 21.646], [4.513, 8.517, 17.561], [0.877, 1.706, 19.003], [5.861, 5.777, 18.885], [4.29, 7.957, 23.169], [0.699, 3.119, 17.512], [6.022, 0.496, 19.029], [9.65, 5.37, 12.22], [0.712, 4.41, 19.531], [4.286, 9.648, 19.476], [6.04, 6.808, 22.749], [4.057, 6.872, 18.92], [4.329, 4.346, 19.489], [2.397, 0.933, 14.429], [7.786, 0.259, 23.109], [4.292, 5.512, 23.121], [6.071, 9.643, 17.65], [10.022, 10.114, 17.242], [0.975, 2.494, 15.648], [4.29, 9.392, 21.632], [7.845, 4.479, 19.475], [6.086, 1.894, 17.518], [7.79, 5.512, 23.126], [4.472, 8.78, 15.587], [9.54, 8.278, 21.358], [0.728, 9.673, 19.48], [9.62, 0.634, 19.013], [6.039, 3.028, 21.355], [0.797, 5.513, 23.129], [2.536, 1.554, 22.741], [2.532, 4.176, 17.602], [4.309, 2.943, 17.829], [7.724, 3.091, 17.96], [1.041, 6.697, 18.552], [0.791, 9.394, 21.634], [0.784, 0.259, 23.11], [9.542, 6.811, 22.754], [0.705, 8.472, 17.699], [7.788, 4.146, 21.651], [6.14, 6.514, 14.783], [4.287, 2.702, 23.17], [0.794, 7.957, 23.168], [5.929, 4.331, 13.394], [8.524, 10.082, 15.46], [1.2, 1.305, 15.09], [3.676, 1.54, 14.653], [0.98, 7.17, 14.957], [9.753, 10.37, 15.902], [10.029, 1.055, 11.876], [2.75, 5.882, 14.214], [0.956, 5.812, 14.769], [8.025, 9.466, 19.424], [7.315, 7.146, 19.236], [2.279, 9.384, 13.37], [2.541, 9.282, 17.602], [8.161, 8.161, 18.958], [9.567, 4.506, 17.482], [10.789, 7.894, 15.849], [4.305, 1.676, 19.378], [2.046, 7.753, 14.23], [5.213, 6.428, 15.766], [4.747, 0.758, 14.809]]}, "run_times": ["melt and quench of 2 cells with the learned potential PET-MAD, 64 runs (164 atoms): 2,203 to 5,410 s each on 4 vCPUs (AMD EPYC, Intel Xeon).", "r²SCAN relaxation, 128 runs (164 atoms): 99 to 746 s each on 16 vCPUs (AMD EPYC, Intel Xeon).", "HSE06 single point, 4 runs (164 atoms): 382 to 985 s each on 16 vCPUs (AMD EPYC, Intel Xeon)."]}